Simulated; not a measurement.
{"formula": "Pd6In2Te", "space_group": "P-62m", "property": "optical response and colour of a metal", "method": {"name": "r²SCAN", "program": "dft", "known_error": "In our tests on 21 metals, its reflectance near 633 nm missed the measured one by 4 percentage points in the median, but by 19 to 28 in copper, TiN and AuAl₂, and in an earlier test by 38 in VN."}, "notes": ["The spectrum is that of independent particles, without local fields or spin–orbit coupling. The free electrons' damping isn't calculated, but taken as 0.1 eV. The transitions between bands are smeared by 0.1 eV, and their lifetimes, which would smooth peaks and dips, are left out.", "A reflectance is a flat surface's at normal incidence, and the colour is that of its mirror reflection in daylight. They and ε are means over polarisations. The film is free-standing and has that mean ε, and the sunlight is AM1.5G. The sphere is far smaller than the wavelength, and a value for a range is a mean over photon energy.", "The lowest plasmon is taken as the first energy at which ε₁ rises through zero with an ε₂ under 2, or under 5 if that zero is sharp."], "structure": {"cell": {"a": 7.337, "c": 3.346}, "sites": [["Pd", "3f", 0.2835, 0, 0], ["Pd", "3g", 0.6172, 0, 0.5], ["In", "2c", "1/3", "2/3", 0], ["Te", "1b", 0, 0, 0.5]], "relaxed_in": "r²SCAN", "starting_structure": "a calculated one from the Alexandria database"}, "values": {"unscreened_plasma_energy_of_free_electrons_eV": 3.91, "polarisation_of_plasmon_and_onset": "none, as they are those of the mean ε", "lowest_plasmon_eV": null, "interband_onset_eV": null, "reflectance_percent": {"450 nm": 49, "550 nm": 62, "633 nm": 65, "650 nm": 64}, "permittivity_at_633_nm": {"ε1": -9.2, "ε2": 23}, "interband_ε2": {"0.5 eV": 51, "0.75 eV": 43, "1 eV": 46, "1.25 eV": 39, "1.5 eV": 28, "2 eV": 22, "3 eV": 9.2, "5 eV": 5.3}, "plasmonic_quality_−ε1/ε2_at_633_nm": 0.4, "colour_CIELAB": {"L*": 83, "a*": -1, "b*": 12, "C*": 12}, "sunlight_absorbed_by_an_opaque_piece_percent": 39, "daylight_through_a_10_nm_film_percent": 27, "width_of_hyperbolic_range_eV": 0.0, "absorption_of_a_small_sphere_in_water_um2_per_um3": {"400 to 700 nm": 21, "700 to 1350 nm": 4.3}, "mean_interband_ε2_from_800_to_2500_nm": 42}, "ground_state": {"method": "r²SCAN", "program": "dft", "energy_above_hull_meV_per_atom": 65, "magnetic_order": "none"}, "notes_on_the_results": {"notes": ["The free electrons' plasma energy is 3.91 eV (3.9 across c and 4.0 along c). The mean ε₁ first rises through zero at 0.78 eV, but with an ε₂ of 43 that is too damped to count as a plasmon. The mean ε has no plasmon up to 24 eV.", "Up to 8 eV, the mean ε₂ of the transitions between bands has local peaks of 51 at 0.6 eV and 51 at 1.1 eV. It is already over 1 at 0.3 eV, the lowest energy that is looked at, so no onset is given.", "At 633 nm, depending on the polarisation, it reflects 66% across c and 63% along c, a contrast of 3 points.", "The absorption of a small sphere of it in water has no strong, clear peak between 0.5 and 5 eV, but rises to 78 μm² per μm³ by 5 eV. The sphere's plasmon needs ε₁ near −3.5 and a small ε₂.", "From 6.09 eV to 6.95 eV, ε₁ is negative for one polarisation and positive for another, and that is the widest of several such stretches. But to count as hyperbolic it has to be larger in size than ε₂ in both, and no such range is 0.05 eV wide. Within that stretch it comes nearest at 6.52 eV, where ε is 0.75 + 4.8i across c and −0.60 + 5.3i along c."]}, "run_times": {"this_property": ["r²SCAN single point with independent-particle optics (9 atoms, 468 k-points, 154 bands, k·p interpolation between the k-points): 77 s on 4 vCPUs (AMD EPYC)."]}}